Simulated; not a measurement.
{"formula": "Y3AlVS7", "space_group": "P6_3", "property": "dielectric response", "method": {"name": "r²SCAN finite displacements for the vibrations and the Born charges, by forces and Berry phases, and HSE06 perturbation theory for the electronic permittivity, at 0 K, in its magnetic order", "program": "dft", "known_error": "In our tests of this method on magnetic insulators in which HSE06 gave a value, most of them with a U, the electronic permittivity was typically 5% from the measured one (12 crystals, whose mean errors reached 10%), and the static one typically 7% (15, many measured at room temperature, whose mean errors reached 21%)."}, "notes": ["Perturbation theory here doesn't take r²SCAN with spin, so the electronic permittivity is HSE06's, on the same structure.", "The indices and the reflectance, at normal incidence, hold well below the gap and above the vibrations, and the polarisability is by Clausius and Mossotti's relation. A single permittivity is a mean over directions, and the single index and the reflectance follow from the mean electronic permittivity. The principal indices are listed lowest first, and the birefringence is their spread.", "Tensors have x along a and y in the plane of a and b, and a Born tensor is that of the atom at its site's listed position, with a row for each direction of the field. An element's sites are numbered in the structure's order.", "The listed frequencies are harmonic, at Γ and transverse, with each degenerate set given once. Stability away from Γ wasn't calculated.", "The static permittivity is for a cell that keeps its shape, so it leaves out any part from a piezoelectric strain.", "The remaining notes are on the crystal's structure and ground state.", "r²SCAN can choose the wrong magnetic order, or give one to a crystal that really has none."], "caution": "Some of these results are doubtful; see the notes after them.", "structure": {"cell": {"a": 9.629, "c": 6.156}, "sites": [["Y", "6c", 0.1535, 0.3789, 0], ["Al", "2b", "1/3", "2/3", 0.4254], ["V", "2a", 0, 0, 0.3406], ["S", "2b", "1/3", "2/3", 0.788], ["S", "6c", 0.0919, 0.5712, 0.2707], ["S", "6c", 0.1029, 0.2365, 0.5932]], "relaxed_in": "r²SCAN", "starting_structure": "a guess, made by putting other elements into another crystal's structure, and relaxing or resizing it with learned potentials"}, "values": {"static_permittivity": 14.3, "electronic_permittivity": 6.23, "ionic_permittivity": 8.12, "refractive_index": 2.5, "principal_refractive_indices": [2.484, 2.484, 2.518], "birefringence": 0.033, "reflectance_below_the_gap": 0.183, "electronic_polarisability_Å3_per_formula_unit": 37.5, "static_permittivity_tensor": [[14.6, 0, 0], [0, 14.6, 0], [0, 0, 13.8]], "electronic_permittivity_tensor": [[6.17, 0, 0], [0, 6.17, 0], [0, 0, 6.34]], "born_charges_e": [{"site": "Y", "mean": 4.06, "tensor": [[3.37, -0.17, 0.18], [-0.11, 5.1, 0.63], [0.19, 0.07, 3.7]]}, {"site": "Al", "mean": 2.61, "tensor": [[2.4, 0.04, 0], [-0.04, 2.4, 0], [0, 0, 3.03]]}, {"site": "V", "mean": 0.72, "tensor": [[0.29, -0.08, 0], [0.08, 0.29, 0], [0, 0, 1.56]]}, {"site": "S1", "mean": -2.35, "tensor": [[-2.22, -0.01, 0], [0.01, -2.22, 0], [0, 0, -2.61]]}, {"site": "S2", "mean": -2.3, "tensor": [[-2.48, 0.26, 0.21], [0.29, -2.39, -0.13], [0.35, -0.11, -2.02]]}, {"site": "S3", "mean": -2.08, "tensor": [[-2.11, -0.03, 0.09], [-0.15, -1.8, -0.46], [0.07, -0.18, -2.34]]}], "infrared_active_frequencies_cm-1": [64, 104, 115, 117, 138, 165, 176, 191, 200, 219, 231, 236, 244, 259, 269, 278, 279, 310, 316, 365, 442, 479], "permittivity_that_each_adds": [0.0, 0.14, 0.54, 1.06, 0.07, 1.92, 0.63, 0.41, 0.14, 0.13, 0.0, 0.65, 0.1, 1.15, 0.33, 0.16, 0.03, 0.23, 0.01, 0.02, 0.25, 0.15], "other_optical_frequencies_cm-1": [89, 90, 113, 113, 122, 157, 165, 178, 178, 182, 210, 227, 237, 240, 245, 253, 276, 277, 299, 299, 314, 369, 458, 484], "highest_polar_longitudinal_frequency_cm-1": 501}, "ground_state": {"method": "r²SCAN", "program": "dft", "energy_above_hull_meV_per_atom": 0, "magnetic_order": "antiferromagnetic"}, "notes_on_the_results": {"notes": ["Of the 8.12 that the ions add to the mean permittivity, 1.92 comes from the vibration at 165 cm⁻¹ (kinetic energy 50% Y, 36% S and 10% Al), 1.15 from that at 259 cm⁻¹ (75% S and 12% V) and 1.06 from that at 117 cm⁻¹ (71% Y, 14% S and 14% V). The lowest vibration that adds 0.1 or more is at 104 cm⁻¹ (88% Y and 11% S), and adds 0.14. The polar vibrations' mean frequency, weighted by what each adds and taken over inverse squares, is 169 cm⁻¹.", "The lowest optical vibration's kinetic energy is 82% Y and 17% S, and the highest one's 62% Al and 38% S.", "Where the gap without exact exchange is narrow or closed, as it is here, HSE06's electronic permittivity can be far off.", "For comparison, the crystal was relaxed again and calculated wholly in PBEsol, with a U of 2.4 eV on V. Its volume there is 3.8% smaller. Its gap on the k-mesh is then 1.73 eV. That gives a mean electronic permittivity of 7.60 and a static one of 15.4, with the lowest vibration at 61 cm⁻¹. That relaxation, and any run in PBEsol with phonons or Berry phases, count in this record's times, but not in its values.", "The remaining notes are on the crystal's structure and ground state.", "Without a U, the gap in r²SCAN of a compound with moments on an open d shell can be several times too narrow."]}, "run_times": {"this_property": ["r²SCAN finite-difference Γ-point phonons with their ground state (24 atoms, 80 k-points, spin-polarised): 47 min on 16 vCPUs (Intel Xeon).", "r²SCAN single point with Berry-phase polarisation, 25 runs (24 atoms, 96 k-points, spin-polarised): 14 s to 1.9 min each on 16 vCPUs, summing to 26 min.", "HSE06 single point (24 atoms, 36 k-points, spin-polarised): 2.8 min on 16 vCPUs (Intel Xeon).", "HSE06 DFPT permittivity and Born charges with their ground state (24 atoms, 36 k-points, further k-points of its own for the field's response, spin-polarised): 22 min on 32 vCPUs (Intel Xeon).", "PBEsol+U single point (24 atoms, 36 k-points, spin-polarised): 35 s on 4 vCPUs (AMD EPYC).", "PBEsol+U single point (24 atoms, 96 k-points, spin-polarised): 17 s on 16 vCPUs (AMD EPYC).", "PBEsol+U relaxation (24 atoms, 36 k-points, spin-polarised, 7 steps): 23 s on 16 vCPUs (AMD EPYC).", "PBEsol+U single point with band energies, 3 runs (24 atoms, 96 k-points, spin-polarised): from 41 s (bands at 60 k-points) to 67 s (bands at 84 k-points) on 16 vCPUs (AMD EPYC), summing to 2.5 min.", "PBEsol+U DFPT Γ-point phonons, permittivity and Born charges with their ground state (24 atoms, 45 k-points, further k-points of its own for the field's response, spin-polarised): 2.8 min on 16 vCPUs (AMD EPYC).", "Together these used 34 vCPU-hours."]}}